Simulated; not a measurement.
{"formula": "RbLiHgTe2", "space_group": "I-4m2", "property": "band gap", "method": {"name": "HSE06, without phonons or spin–orbit coupling, but for the values that name the coupling", "program": "dft", "known_error": "In our tests on 150 semiconductors to which it gave 1 to 4 eV, HSE06 missed the measured gap by 0.3 eV on average, and was up to about 1 eV too narrow in ionic ones."}, "notes": ["The change that spin–orbit coupling makes to the gap is from HSE06 made self-consistent with it.", "In our tests on 16 gaps under 4 eV, HSE06 with the coupling was 0.2 eV narrower than measured on average, and it can be 1 eV narrower in an ionic crystal."], "values": {"band_gap_eV": 1.39, "gap_type": "direct", "valence_top_at": "Γ", "conduction_bottom_at": "Γ", "least_direct_gap_eV": 1.39, "band_gap_with_spin_orbit_eV": 1.16, "least_direct_gap_with_spin_orbit_eV": 1.16}, "structure": {"cell": {"a": 4.554, "c": 15.207}, "sites": [["Rb", "2a", 0, 0, 0], ["Li", "2c", 0, 0.5, 0.25], ["Hg", "2d", 0, 0.5, 0.75], ["Te", "4e", 0, 0, 0.364]], "relaxed_in": "r²SCAN+rVV10", "starting_structure": "a calculated one from the Alexandria database"}, "ground_state": {"method": "r²SCAN+rVV10", "program": "dft", "energy_above_hull_meV_per_atom": 0, "band_gap_eV": 1.02, "band_gap_with_spin_orbit_eV": 0.83, "magnetic_order": "none"}, "run_times": {"this_property": ["HSE06 single point with band energies (5 atoms, 147 k-points, bands at 3 k-points): 42 s on 16 vCPUs (Intel Xeon).", "HSE06 single point (5 atoms, 32 k-points): 9 s on 16 vCPUs (Intel Xeon).", "HSE06+SOC single point (5 atoms, 32 k-points): 22 s on 16 vCPUs (AMD EPYC).", "Together these used 19 vCPU-minutes."]}}